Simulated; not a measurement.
{"formula": "TlAgRhF6", "space_group": "P312", "property": "refractive index and optical absorption", "method": {"name": "r²SCAN by independent particles, moved to HSE06's gap, without excitons, local fields, phonons or spin–orbit coupling", "program": "dft", "known_error": "Our tests don't cover a spectrum that fails its checks."}, "notes": ["Optical spectrum by independent particles, in the DFT code with r²SCAN, without excitons, local fields, phonons or spin–orbit coupling. Every transition is moved up by 1.15 eV, which makes the least direct gap 1.26 eV, as in HSE06. That is also its band gap.", "The remaining notes are on the crystal's structure and ground state.", "The ground state's two gaps alone don't show whether spin–orbit coupling has inverted the bands.", "The magnetic orders were compared without spin–orbit coupling, which is strong on Rh, and can change which is lowest.", "r²SCAN can choose the wrong magnetic order, or give one to a crystal that really has none."], "caution": "Some of these results are doubtful; see the notes after them.", "values": {"refractive_index_at_589_nm": null, "onset_of_direct_absorption_at_1_per_μm_eV": null}, "structure": {"cell": {"a": 5.935, "c": 5.302}, "sites": [["Tl", "1a", 0, 0, 0], ["Ag", "1d", "1/3", "2/3", 0.5], ["Rh", "1f", "2/3", "1/3", 0.5], ["F", "6l", 0.3999, 0.0576, 0.7014]], "relaxed_in": "r²SCAN", "starting_structure": "a calculated one from the Alexandria database"}, "ground_state": {"method": "r²SCAN", "program": "dft", "energy_above_hull_meV_per_atom": 55, "magnetic_order": "antiferromagnetic"}, "notes_on_the_results": {"notes": ["The unshifted direct gap is under 0.15 eV. The dipoles grow as one over that gap, and a shift doesn't shrink them, so the absorption near the edge can be far too high. So none of the figures in these notes is given as a value.", "The transition across r²SCAN's least direct gap is weak: its Kane energy 2|p|²/m is 0.03 eV, as a mean over polarisations (0.02 across c and 0.04 along c). No transition at that point up to 3.0 eV higher has a mean Kane energy of 1 eV. But absorption is strong just above that gap, from transitions at other k-points, so this one doesn't describe the edge, which is given no Kane energy.", "Averaged over polarisations, absorption reaches 1 per μm (10⁴ cm⁻¹) at 1.26 eV, which is at the band gap of 1.26 eV, and 10 per μm at 1.27 eV. At 589 nm (2.10 eV) it is 18 per μm.", "The polarisations' onsets lie close together: their spread, from where one reaches 1 per μm to where all do, is 0.03 eV.", "Up to 8 eV, the mean ε₂, smoothed by 0.1 eV, has 5 peaks, of which the lowest in energy and the most prominent are 8.4 at 1.5 eV, 0.92 at 3.0 eV, 2.0 at 5.5 eV and 4.3 at 7.5 eV.", "With the ions held, the mean permittivity is 5.27 in the static limit, for a long-wave index of 2.30 and a birefringence of 0.554. At 589 nm the mean refractive index is 0.51 (0.43 across c and 1.26 along c), with a birefringence of 0.932. That photon's energy lies above the direct gap, so the index there is the real part of a complex one, and can change fast with the wavelength. The mean index rises by 0.0748 from 656 to 486 nm, for an Abbe number of -6.5, which doesn't count, since the crystal absorbs at or near those wavelengths.", "Sunlight (AM1.5G) offers 36.9 mA/cm² above the band gap of 1.26 eV, of which a film 500 nm thick on a mirror, with no reflection at its front, absorbs 36.1. With only the radiative loss of a perfect absorber with that gap, the film's efficiency would be 32.2%.", "The shift exceeds the gap that it corrects, so the strength of the absorption near the edge is uncertain. In a magnet one shift for all transitions is crude, and those within an ion's own shell, which colour many such crystals, are missing. Its magnetic order, with its orbitals, has less symmetry than the given structure, and so adds to any difference between polarisations. Domains, or warmth, would average that part out. With Tl, spin–orbit coupling could lower the edge by anything from almost nothing to about 1.2 eV, and no value from this spectrum is corrected for that. If p, d or f levels of Tl form a band edge, spin–orbit coupling mixes them, which can brighten a weak or forbidden transition, though not one that parity forbids.", "The order of its spins splits polarisations that the given structure makes alike, so the spread of the onsets is unsure, and the birefringence may owe something to that order.", "The remaining notes are on the crystal's structure and ground state.", "In its magnetic order, a distortion shifts atoms by up to 0.03 Å, which is averaged out in the structure that is given.", "Without a U, the gap in r²SCAN of a compound with moments on an open d shell can be several times too narrow."]}, "run_times": {"this_property": ["HSE06 single point with band energies (18 atoms, 24 k-points, bands at 6 k-points, spin-polarised): 1.9 min on 16 vCPUs (AMD EPYC).", "r²SCAN single point with independent-particle optics (18 atoms, 384 k-points, 166 bands, k·p interpolation between the k-points, spin-polarised): 2.4 min on 16 vCPUs (AMD EPYC).", "r²SCAN single point with independent-particle optics (18 atoms, 384 k-points, 1 k-point for the optics, 32 empty bands, spin-polarised): 13 min on 32 vCPUs (AMD EPYC).", "Together these used 7.9 vCPU-hours."]}}